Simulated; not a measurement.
{"formula": "NaGaUO5", "space_group": "C2/c", "property": "spin–orbit splittings at the band edges", "method": {"name": "r²SCAN with spin–orbit coupling", "program": "dft", "known_error": "In our tests on 11 semiconductors with no atom heavier than tellurium, r²SCAN's split-off energies were typically 5% under the measured ones (in Carrier and Wei, arXiv:cond-mat/0403409), while its gaps are usually too narrow, and its spin splittings have had only one test against measurement (Sakano et al., arXiv:1205.3005)."}, "notes": ["The bands, and so the gap, were made self-consistent with spin–orbit coupling, with no atom moved.", "The crystal has an inversion, which with time reversal keeps every level twofold, so no band's spins are split.", "Coordinates of k are in the reciprocal axes of the conventional cell.", "The remaining notes are on the crystal's structure and ground state.", "Where empty 5f levels set the gap, that in r²SCAN can be far narrower than a hybrid functional's, and we haven't tested it against measurement.", "With spin–orbit coupling a gap in r²SCAN is usually too narrow, so it needn't be nearer the real one than the gap without."], "structure": {"cell": {"a": 6.982, "b": 9.335, "c": 7.881, "beta": 114.82}, "sites": [["Na", "4e", 0, 0.3348, 0.25], ["Ga", "4e", 0, 0.6872, 0.25], ["U", "4a", 0, 0, 0], ["O", "4e", 0, 0.0816, 0.25], ["O", "8f", 0.1109, 0.1972, 0.6249], ["O", "8f", 0.1931, 0.4366, 0.9148]], "relaxed_in": "r²SCAN", "starting_structure": "a calculated one from the Alexandria database"}, "values": {"r²SCAN_gap_without_the_coupling_eV": 2.24, "r²SCAN_gap_with_the_coupling_eV": 1.91, "valence_top_at": "Γ", "conduction_bottom_at": "near k = (0.54, 0.04, 0.08)", "valence_spin_splitting_meV": 0, "valence_spin_splitting_coefficient_α_eV_Å": 0, "conduction_spin_splitting_meV": 0, "conduction_spin_splitting_coefficient_α_eV_Å": 0}, "ground_state": {"method": "r²SCAN", "program": "dft", "energy_above_hull_meV_per_atom": 63, "magnetic_order": "none"}, "notes_on_the_results": {"notes": ["Without the coupling, neither edge is a threefold level that lies clear of the other bands, so no split-off energy is given."]}, "run_times": {"this_property": ["r²SCAN+SOC single point with band energies (16 atoms, 45 k-points, with a search for the band edges over many further k-points): 22 s on 16 vCPUs (Intel Xeon)."]}}